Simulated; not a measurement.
{"formula": "Y6C3SeS2", "space_group": "C2/m", "property": "spin–orbit splittings at the band edges", "method": {"name": "r²SCAN with spin–orbit coupling", "program": "dft", "known_error": "In our tests on 11 semiconductors with no atom heavier than tellurium, r²SCAN's split-off energies were typically 5% under the measured ones (in Carrier and Wei, arXiv:cond-mat/0403409), while its gaps are usually too narrow, and its spin splittings have had only one test against measurement (Sakano et al., arXiv:1205.3005)."}, "notes": ["The bands, and so the gap, were made self-consistent with spin–orbit coupling, with no atom moved.", "The crystal has an inversion, which with time reversal keeps every level twofold, so no band's spins are split.", "Coordinates of k are in the reciprocal axes of the conventional cell."], "caution": "The crystal's structure or ground state is in some doubt; see the notes after the results.", "values": {"r²SCAN_gap_without_the_coupling_eV": 0.12, "r²SCAN_gap_with_the_coupling_eV": 0.09, "valence_top_at": "Γ", "conduction_bottom_at": "zone-boundary point k = (1, 0, 0)", "valence_spin_splitting_meV": 0, "valence_spin_splitting_coefficient_α_eV_Å": 0, "conduction_spin_splitting_meV": 0, "conduction_spin_splitting_coefficient_α_eV_Å": 0}, "structure": {"cell": {"a": 16.783, "b": 3.737, "c": 7.743, "beta": 106.1}, "sites": [["Y", "4i", 0.1588, 0, 0.1048], ["Y", "4i", 0.1773, 0, 0.5625], ["Y", "4i", 0.4907, 0, 0.777], ["C", "2a", 0, 0, 0], ["C", "4i", 0.3325, 0, 0.6681], ["Se", "2c", 0, 0, 0.5], ["S", "4i", 0.3332, 0, 0.1664]], "relaxed_in": "r²SCAN", "starting_structure": "a calculated one from the Alexandria database"}, "ground_state": {"method": "r²SCAN", "program": "dft", "energy_above_hull_meV_per_atom": 5, "magnetic_order": "none"}, "notes_on_the_results": {"notes": ["Without the coupling, neither edge is a threefold level that lies clear of the other bands, so no split-off energy is given.", "The remaining notes are on the crystal's structure and ground state.", "In r²SCAN, a gap as narrow as this crystal's is often half the real one, or less."]}, "run_times": {"this_property": ["r²SCAN+SOC single point with band energies (12 atoms, 80 k-points, with a search for the band edges over many further k-points): 19 s on 16 vCPUs (AMD EPYC)."]}}